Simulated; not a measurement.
{"formula": "K2AgVS4", "space_group": "Fddd", "property": "the gap, split-off energies, and Rashba and valley splittings of an insulator", "method": {"name": "a study of the band edges with spin–orbit coupling, starting from the crystal as relaxed in r²SCAN+rVV10", "program": "dft", "settings": {"functional": "r2SCAN"}, "run_in": "r²SCAN with spin–orbit coupling", "as_run": ["The DFT code calculated the crystal again in r²SCAN with spin–orbit coupling, self-consistently and with no atom moved."], "in_general": "The DFT code finds the band edges self-consistently with spin–orbit coupling, on the ground state's structure. A Rashba or other linear coefficient is half the slope at which the spins' branches part, from where time reversal joins them. In r²SCAN, split-off energies lie typically 5% under the measurements in Carrier and Wei (arXiv:cond-mat/0403409). One giant Rashba splitting matches Sakano's photoemission (arXiv:1205.3005). The gaps are too narrow. The DFT code gives the levels and spins. Our own scripts take their differences and slopes, and take the crystal field out of a split-off energy by Hopfield's model."}, "notes": ["The DFT code calculated the crystal again in r²SCAN with spin–orbit coupling, self-consistently and with no atom moved.", "The crystal has an inversion, which with time reversal keeps every level twofold, so no band's spins are split."], "values": {"band_gap_with_spin–orbit_coupling_in_r²SCAN_in_eV": 1.53, "split-off_energy_of_the_valence_edge_in_r²SCAN_in_eV": null, "spin_splitting_at_the_valence_edge_in_r²SCAN_in_meV": 0, "linear_coefficient_of_the_valence_edge's_spin_splitting_in_r²SCAN_in_eV_Å": 0, "share_of_Rashba's_pattern_in_the_valence_edge's_spins_in_r²SCAN_in_%": 0, "share_of_the_valence_edge's_spins_on_one_axis_in_r²SCAN_in_%": null, "overall_share_of_the_valence_edge's_spins_on_one_axis_in_r²SCAN_in_%": null, "split-off_energy_of_the_conduction_edge_in_r²SCAN_in_eV": null, "spin_splitting_at_the_conduction_edge_in_r²SCAN_in_meV": 0, "linear_coefficient_of_the_conduction_edge's_spin_splitting_in_r²SCAN_in_eV_Å": 0, "share_of_Rashba's_pattern_in_the_conduction_edge's_spins_in_r²SCAN_in_%": 0, "share_of_the_conduction_edge's_spins_on_one_axis_in_r²SCAN_in_%": null, "overall_share_of_the_conduction_edge's_spins_on_one_axis_in_r²SCAN_in_%": null, "valley_splitting_of_the_valence_edge_in_r²SCAN_in_meV": 0}, "structure": {"origin_choice": 2, "cell": {"a": 5.765, "b": 12.811, "c": 21.943}, "sites": [["K", "16g", 0.125, 0.125, 0.443], ["Ag", "8a", 0.125, 0.125, 0.125], ["V", "8b", 0.125, 0.125, 0.625], ["S", "32h", 0.0787, 0.2733, 0.9332]], "relaxed_in": "r²SCAN+rVV10", "starting_structure": "a measured one from the Crystallography Open Database"}, "notes_on_the_results": {"notes": ["Band gap with the coupling: 1.53 eV, indirect, from a point near k = (0.5, 0, 0) to Γ, against 1.54 eV without it. At the valence edge's k-point the direct gap is only 85 meV wider. Here k is in the reciprocal axes of the conventional cell.", "Without the coupling, neither edge is a threefold level that lies clear of the other bands, so no split-off energy is given."]}, "run_times": {"this_calculation": ["r²SCAN single point, 2 runs (16 atoms): 11 s (32 k-points) and 20 s (120 k-points) on 4 vCPUs (AMD EPYC).", "r²SCAN single point with band energies (16 atoms, 32 k-points, bands at 43 k-points): 10 s on 16 vCPUs (AMD EPYC).", "r²SCAN single point with band energies, 2 runs (16 atoms, 32 k-points): 15 s (bands at 26 k-points) and 16 s (bands at 28 k-points) on 4 vCPUs (AMD EPYC).", "r²SCAN+SOC single point with band energies (16 atoms, 32 k-points, with a search for the band edges over many further k-points): 15 s on 16 vCPUs (AMD EPYC).", "Together these used 11 vCPU-minutes."]}}